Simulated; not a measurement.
{"formula": "NaCrP2Se6", "space_group": "C2", "property": "refractive index and optical absorption", "method": {"name": "r²SCAN+rVV10 by independent particles, moved to HSE06's gap, without excitons, local fields, phonons or spin–orbit coupling", "program": "dft", "known_error": "We have no test on magnets, and in our tests on 54 other crystals with direct gaps over 1.2 eV, it missed the refractive index measured below the gap by 3% on average."}, "notes": ["In a magnet one shift for all transitions is crude, and those within an ion's own shell, which colour many such crystals, are missing. Local fields would lower the index and the absorption most for light polarised perpendicular to its layers. In our tests on four layered semiconductors, that index less the one within the layers was 0.2 to 0.6 too high, so a large birefringence may be half the real one, and a small one many times too small or of the wrong sign.", "HSE06 can open a false gap in a magnetic chalcogenide, pnictide or intermetallic compound of V, Cr, Fe, Co or Ni that is really a metal, or make a real gap far too wide: in one of our tests three times the measured one.", "The onsets share the error of HSE06's gap. In our tests on 44 magnetic insulators of 3d metals, HSE06 missed the measured gap, mostly an edge of absorption, by 0.7 eV on average, and was usually too wide.", "Coordinates of k are in the reciprocal axes of the conventional cell.", "The remaining notes are on the crystal's structure and ground state.", "Without a U, the gap in r²SCAN+rVV10 of a compound with moments on an open d shell can be several times too narrow.", "r²SCAN+rVV10 can choose the wrong magnetic order, or give one to a crystal that really has none."], "caution": "Some of these results are doubtful; see the notes after them.", "structure": {"cell": {"a": 6.388, "b": 11.076, "c": 7.057, "beta": 106.45}, "sites": [["Na", "2a", 0, 0, 0], ["Cr", "2a", 0, 0.6663, 0], ["P", "4c", 0.0509, 0.3336, 0.1622], ["Se", "4c", 0.2085, 0.51, 0.2537], ["Se", "4c", 0.222, 0.6798, 0.7498], ["Se", "4c", 0.248, 0.8099, 0.251]], "relaxed_in": "r²SCAN+rVV10", "starting_structure": "a calculated one, made by putting other elements into a structure from the Materials Project or the Crystallography Open Database and relaxing it with the learned potential PET-OMat"}, "values": {"refractive_index_at_long_wavelengths": 2.69, "electronic_permittivity": 7.26, "refractive_index_at_589_nm": 3.09, "refractive_index_at_589_nm_by_polarisation": {"perpendicular to the ab plane": 2.75, "along a": 3.23, "along b": 3.26}, "birefringence_at_long_wavelengths": 0.387, "birefringence_at_589_nm": 0.514, "abbe_number": null, "onset_of_direct_absorption_at_1_per_μm_eV": 2.08, "onset_above_band_gap_eV": 0.15, "onset_of_direct_absorption_at_10_per_μm_eV": 2.59, "direct_absorption_at_589_nm_per_μm": 1.3, "efficiency_of_an_ideal_solar_cell_0.5_μm_thick_by_direct_absorption_percent": 18.9}, "ground_state": {"method": "r²SCAN+rVV10", "program": "dft", "energy_above_hull_meV_per_atom": 0, "magnetic_order": "ferromagnetic", "kind_of_order_is_decided_in_this_method": false}, "notes_on_the_results": {"notes": ["Every transition is moved up by 0.71 eV, which makes the least direct gap 2.04 eV, as in HSE06. The band gap in HSE06 is 1.93 eV, and without phonons nothing is absorbed between the two.", "The transition across r²SCAN+rVV10's least direct gap, at a point near k = (0.69, 0, −0.34), is weak: its Kane energy 2|p|²/m is 0.04 eV, as a mean over polarisations. The first transition at that point whose mean Kane energy is 1 eV or more lies 1.58 eV higher.", "Some polarisation reaches 1 per μm at 2.04 eV, and at 2.17 eV all of them do, a spread of 0.12 eV. The first polarisation lies at 30° from c and the last at 7° from a, 84° apart.", "Up to 9 eV, the mean ε₂, smoothed by 0.1 eV, has peaks of 3.3 at 2.8 eV, 9.9 at 4.0 eV and 10 at 5.0 eV.", "Light of 589 nm lies above the direct gap, so the index there is the real part of a complex one, which we haven't tested and which can change fast with the wavelength. The mean index rises by 0.4277 from 656 to 486 nm, for an Abbe number of 4.9, which doesn't count, since the crystal absorbs at or near those wavelengths.", "Sunlight (AM1.5G) offers 16.2 mA/cm² above the band gap of 1.93 eV, of which a film 500 nm thick on a mirror, with no reflection at its front, absorbs 12.6 by direct transitions. With only the radiative loss of a perfect absorber with that gap, a film's efficiency would be 18.9%.", "The remaining notes are on the crystal's structure and ground state.", "The magnetic order is undecided, since the lowest states are too close to rank with confidence.", "The gap depends on the order: in r²SCAN+rVV10 and on the same k-points, another state, with opposed spins and no net moment, has a gap that is 0.12 eV wider."]}, "run_times": {"this_property": ["HSE06 single point with band energies (10 atoms, 30 k-points, bands at 8 k-points, spin-polarised): 59 s on 16 vCPUs (Intel Xeon).", "r²SCAN+rVV10 single point with independent-particle optics (10 atoms, 192 k-points, 48-point k-mesh for the optics, 116 bands, k·p interpolation between the k-points, spin-polarised): 27 s on 16 vCPUs (AMD EPYC).", "r²SCAN+rVV10 single point with independent-particle optics (10 atoms, 192 k-points, 1 k-point for the optics, 21 empty bands, spin-polarised): 1.8 min on 16 vCPUs (Intel Xeon).", "Together these used 52 vCPU-minutes."]}}